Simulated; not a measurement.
{"formula": "Fe5NiIr4", "space_group": "P4/mmm", "property": "magnetocrystalline anisotropy and orbital moments", "method": {"name": "r²SCAN with spin–orbit coupling, in the projected form, by second variation, summed by tetrahedra", "program": "dft", "known_error": "On 20 ferromagnetic metals in our tests, given their measured structures and orders, it had the measured easy direction for 16 and the anisotropy constant within a factor of two for 10, but another order can reverse its sign. r²SCAN has no unique form for spins that can tilt. On 60 random magnets with small cells, in the DFT code but with smearing, older PAW data and coarser k-meshes, the spin–orbit part in its multicollinear form, which we trust less, differed from the projected form's by a median of 21%, and had the other sign for 6. In the projected form, second variation came within 10% of self-consistent runs for 56 of the 58 of those that had both."}, "notes": ["With so heavy an element, second variation can be a third off a self-consistent result.", "The anisotropy is for 0 K, and includes the dipolar energy. We haven't tested the orbital moments against measurements.", "The remaining notes are on the crystal's structure and ground state.", "r²SCAN puts the magnetic metals Cr, Fe and Co too low in energy beside many of their compounds, so one that has been made can seem unstable, most of all where that element is among its competing phases.", "r²SCAN can give a metal moments that are too large, or that the real one lacks, and can choose the wrong order."], "caution": "The crystal's structure or ground state is in some doubt; see the notes after the results.", "values": {"anisotropy_constant_MJ_per_m3": 7.23, "anisotropy_energy_meV_per_magnetic_atom": 1.2, "easy_axis": "c", "hard_axis": "b", "direction_is_clear_of_the_k_point_error": true, "orbital_moments_μB": {"spins along c": {"Fe1": 0.082, "Fe2": 0.079, "Fe3": 0.065}, "spins along a": {"Fe1": 0.085, "Fe2": 0.087, "Fe3": 0.074}}}, "structure": {"cell": {"a": 2.829, "c": 16.244}, "sites": [["Fe", "1a", 0, 0, 0], ["Fe", "2g", 0, 0, 0.2056], ["Fe", "2g", 0, 0, 0.4094], ["Ni", "1d", 0.5, 0.5, 0.5], ["Ir", "2h", 0.5, 0.5, 0.1031], ["Ir", "2h", 0.5, 0.5, 0.3098]], "relaxed_in": "r²SCAN", "starting_structure": "a calculated one from the Alexandria database"}, "ground_state": {"method": "r²SCAN", "program": "dft", "energy_above_hull_meV_per_atom": 32, "magnetic_order": "antiferromagnetic"}, "notes_on_the_results": {"notes": ["In the calculated order, spins are opposed in half of the Fe1–Fe1 pairs at 2.83 Å and in half of the Fe2–Fe2 pairs at 2.83 Å. An element's sites are numbered as they come in the structure. The real crystal's pattern can be another.", "Spin–orbit coupling is added to the collinear state by second variation. In r²SCAN the spin moments within atomic spheres are Fe1 ±3.29, Fe2 ±3.28, Fe3 ±3.25 μB.", "The easiest direction is c. Spins along a cost 1.17 meV per magnetic atom more, and along b, the hardest, 1.88. The barrier between the first two is K = 7.23 MJ/m³, to within about 0.14 from the k-points and how they are summed. The order has less symmetry than the crystal, and this is for the domain whose spins are reversed by the shortest step along b and kept by that along a.", "In meV per magnetic atom, the energy along a less that along c is made of +1.22 from spin–orbit coupling in second variation with smearing, −0.02 from removing the smearing and −0.02 from the dipolar fields between the atoms (without a sample's shape). Half the change in each element's spin–orbit energy is Fe −0.21, Ni +0.12, Ir +1.40. That splits what two elements cause together equally between them, and would add up to the first part if second order were exact.", "Orbital moments are means over a site's atoms, projected on orthogonalised (Löwdin) atomic orbitals, in second variation, and positive where parallel to the atom's spin.", "The dipolar part is summed over the spin density of the run without spin–orbit coupling. It leaves out each atom's field on itself, taking an atom to be all the points that lie nearest to it.", "In its projected form, r²SCAN sees the spin density only along the direction that is being tested, so a tilt of the spins away from that direction has no exchange field.", "The finest k-mesh has 1,600 points. The directions' energies are summed on it by tetrahedra, which have no smearing but converge more slowly with the k-mesh. The density, the spin and orbital moments and the elements' shares have a Gaussian smearing of 0.1 eV. The PAW data and the cutoff, of 627 eV, are the defaults of the DFT code.", "The remaining notes are on the crystal's structure and ground state.", "In its magnetic order, a distortion strains the crystal by up to 0.7%, which is averaged out in the structure that is given."]}, "run_times": {"this_property": ["r²SCAN single point (20 atoms, 200 k-points, spin-polarised): 71 s on 16 vCPUs (Intel Xeon).", "NumPy and SciPy, dipolar sum over the spin density: 15 s on 16 vCPUs (Intel Xeon).", "r²SCAN single point with force-theorem magnetic anisotropy, continued from the converged state (20 atoms, 200 k-points, 1,600-point k-mesh for the non-self-consistent bands, spin-polarised): 21 min on 16 vCPUs (Intel Xeon).", "Together these used 5.9 vCPU-hours."]}}